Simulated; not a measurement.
{"formula": "AlCl3", "space_group": "C2/m", "property": "Seebeck coefficient against doping and temperature", "of": {"carriers": "holes"}, "method": {"name": "Boltzmann equation at a constant relaxation time, on r²SCAN's bands with spin–orbit coupling and without rVV10", "program": "The DFT code and BoltzTraP2 26.3.1", "known_error": "In our only tests with gaps over 1 eV in r²SCAN, on three oxides and TiCoSb, whose gaps reach 2.2 eV, it fell short of all 14 measured coefficients, typically by a third."}, "notes": ["BoltzTraP2 interpolated the bands from 246 k-points that symmetry leaves distinct, and misses further points near the edges by about 1 meV.", "Each mass is that of one parabolic band with as many holes and the same conductivity or Seebeck coefficient.", "The values without an axis are for grains of all orientations side by side. In so low a symmetry the axes are the conductivity's principal ones, which are found anew at each doping and temperature.", "While one sign of carrier conducts, the coefficient depends on how the relaxation time changes with energy, and not on its length. The second set of values has scattering in proportion to the density of states, which in doped crystals missed measurements by more, nearly always falling short, and sometimes had the wrong sign.", "Doping only moves the Fermi level in the static crystal's bands, which is crude at 10²¹ per cm³. Phonon drag and polarons are left out, and whether the crystal can be so doped or so heated isn't calculated.", "The remaining notes are on the crystal's structure and ground state.", "The gap of a halide in r²SCAN+rVV10 is typically 25 to 35% too narrow, by our tests."], "caution": "Some of these results are doubtful; see the notes after them.", "values": {"net_doping_per_cm3": [1e+18, 1e+19, 1e+20, 1e+21], "seebeck_coefficient_microvolt_per_K": {"300 K": [606, 409, 231, 124], "600 K": [761, 563, 368, 193], "900 K": [827, 628, 431, 240]}, "seebeck_coefficient_with_scattering_by_density_of_states_microvolt_per_K": {"300 K": [510, 314, 130, -5], "600 K": [639, 441, 246, 74], "900 K": [718, 520, 323, 137]}, "seebeck_coefficient_by_axis_microvolt_per_K": {"best conducting": {"300 K": [608, 412, 232, 117], "600 K": [750, 552, 357, 178], "900 K": [810, 612, 414, 222]}, "second": {"300 K": [580, 384, 204, 152], "600 K": [790, 592, 397, 216], "900 K": [846, 648, 450, 256]}, "third": {"300 K": [634, 438, 264, 112], "600 K": [755, 558, 365, 202], "900 K": [842, 644, 447, 261]}}, "conductivity_over_relaxation_time_1e18_per_ohm_m_s": {"300 K": [0.014, 0.14, 1.3, 9.3], "600 K": [0.0081, 0.081, 0.79, 6.7], "900 K": [0.0056, 0.056, 0.55, 5.0]}, "conductivity_over_relaxation_time_by_axis_1e18_per_ohm_m_s": {"best conducting": {"300 K": [0.024, 0.23, 2.2, 16], "600 K": [0.013, 0.13, 1.3, 11], "900 K": [0.0084, 0.084, 0.83, 7.4]}, "second": {"300 K": [0.011, 0.11, 0.98, 6.6], "600 K": [0.0058, 0.058, 0.57, 5.3], "900 K": [0.0045, 0.045, 0.44, 4.2]}, "third": {"300 K": [0.0077, 0.077, 0.74, 5.4], "600 K": [0.0054, 0.054, 0.52, 4.2], "900 K": [0.0038, 0.038, 0.38, 3.5]}}, "fermi_level_below_the_valence_band_top_eV": {"300 K": [-0.11, -0.05, 0.02, 0.11], "600 K": [-0.32, -0.2, -0.08, 0.06], "900 K": [-0.55, -0.37, -0.19, -0.01]}, "conductivity_mass_in_electron_masses": {"300 K": [2.0, 2.0, 2.1, 3.0], "600 K": [3.5, 3.5, 3.6, 4.2], "900 K": [5.1, 5.1, 5.1, 5.6]}, "seebeck_mass_in_electron_masses": {"300 K": [2.4, 2.4, 2.7, 4.7], "600 K": [4.0, 4.0, 4.1, 4.5], "900 K": [4.4, 4.4, 4.4, 4.5]}, "highest_power_factor_over_relaxation_time_1e10_W_per_m_K2_s": {"300 K": 14, "600 K": 25, "900 K": 29}, "doping_at_that_power_factor_per_cm3": {"300 K": 1e+21, "600 K": 1e+21, "900 K": 1e+21}, "seebeck_coefficient_at_that_power_factor_microvolt_per_K": {"300 K": 124, "600 K": 193, "900 K": 240}, "gap_of_these_bands_eV": 5.8}, "structure": {"cell": {"a": 5.924, "b": 10.254, "c": 6.12, "beta": 108.36}, "sites": [["Al", "4g", 0, 0.1665, 0], ["Cl", "4i", 0.2165, 0, 0.2294], ["Cl", "8j", 0.2478, 0.1783, 0.7727]], "relaxed_in": "r²SCAN+rVV10", "starting_structure": "a measured one from the Crystallography Open Database"}, "ground_state": {"method": "r²SCAN+rVV10", "program": "dft", "energy_above_hull_meV_per_atom": 0, "magnetic_order": "none"}, "notes_on_the_results": {"notes": ["The bands have a gap of 5.80 eV, against a gap of 5.81 eV without spin–orbit coupling.", "Within 0.3 eV of their top, the valence bands have maxima at the zone-boundary point k = (0, 1, 0) (one valley), at a point near k = (0.42, 0.44, −0.15) (4 valleys, 0.11 eV lower), at Γ (one valley, 0.19 eV lower), at a point near k = (0.36, 1, −0.38) (2 valleys, 0.23 eV lower) and further off at other points. Here k is in the reciprocal axes of the conventional cell. Valleys with a barrier of under 15 meV between them count as one.", "The highest power factor is sought among the dopings of 10¹⁷ to 10²¹ per cm³ that give the coefficient the carriers' own sign, and leave the Fermi level within 0.5 eV of the gap. At 300, 600 and 900 K it is still rising at one of those limits."]}, "run_times": {"this_property": ["r²SCAN single point, 2 runs (8 atoms): 4 s (60 k-points) and 7 s (240 k-points) on 4 vCPUs (Intel Xeon 6975P-C).", "r²SCAN single point with band energies, 2 runs (8 atoms, 60 k-points): 5 s (bands at 12 k-points) and 6 s (bands at 95 k-points) on 4 vCPUs.", "r²SCAN+SOC single point with band energies, 2 runs (8 atoms, 60 k-points): 14 s (bands at 205 k-points) and 18 s (bands at 77 k-points) on 16 vCPUs.", "BoltzTraP2, band interpolation and Boltzmann transport (8 atoms, 10 bands, 246 irreducible k-points): 6 s on 4 vCPUs (AMD EPYC).", "BoltzTraP2, band interpolation and search for valleys (8 atoms, 10 bands, 246 irreducible k-points): 2 s on 4 vCPUs (AMD EPYC).", "Together these used 11 vCPU-minutes."]}}